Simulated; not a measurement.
{"formula": "Y4CuTe3", "space_group": "Cmmm", "property": "optical response and colour of a metal", "method": {"name": "r²SCAN+rVV10", "program": "dft", "known_error": "In our tests on 21 metals, its reflectance near 633 nm missed the measured one by 4 percentage points in the median, but by 19 to 28 in copper, TiN and AuAl₂, and in an earlier test by 38 in VN."}, "notes": ["The spectrum is that of independent particles, without local fields or spin–orbit coupling. The free electrons' damping isn't calculated, but taken as 0.1 eV. The transitions between bands are smeared by 0.1 eV, and their lifetimes, which would smooth peaks and dips, are left out.", "A reflectance is a flat surface's at normal incidence, and the colour is that of its mirror reflection in daylight. They and ε are means over polarisations. The film is free-standing and has that mean ε, and the sunlight is AM1.5G. The sphere is far smaller than the wavelength, and a value for a range is a mean over photon energy. The dip is the lowest clear local minimum from 390 to 750 nm, and its place is only rough.", "The lowest plasmon is taken as the first energy at which ε₁ rises through zero with an ε₂ under 2, or under 5 if that zero is sharp. The strongest peak of energy loss can lie far higher. Over 8 eV ε₁ often grazes zero, so the plasmon can be many eV wide, and another zero could have counted. Its energy hasn't been tested against measurement."], "structure": {"cell": {"a": 8.819, "b": 12.144, "c": 4.146}, "sites": [["Y", "4g", 0.2783, 0, 0], ["Y", "4j", 0, 0.2648, 0.5], ["Cu", "2c", 0.5, 0, 0.5], ["Te", "2d", 0, 0, 0.5], ["Te", "4e", 0.25, 0.25, 0]], "relaxed_in": "r²SCAN+rVV10", "starting_structure": "a calculated one from the Alexandria database"}, "values": {"unscreened_plasma_energy_of_free_electrons_eV": 2.67, "least_unscreened_plasma_energy_over_polarisations_eV": 2.32, "polarisation_of_plasmon_and_onset": "along a", "lowest_plasmon_eV": 15.36, "interband_onset_eV": null, "reflectance_percent": {"450 nm": 30, "550 nm": 24, "633 nm": 28, "650 nm": 30}, "permittivity_at_633_nm": {"ε1": 1.8, "ε2": 5.8}, "dip_in_reflectance": {"wavelength_nm": 510, "reflectance_percent": 23}, "interband_ε2": {"0.5 eV": 35, "0.75 eV": 29, "1 eV": 20, "1.25 eV": 12, "1.5 eV": 8.3, "2 eV": 5.6, "3 eV": 8.6, "5 eV": 10}, "colour_CIELAB": {"L*": 57, "a*": 8, "b*": -7, "C*": 11}, "sunlight_absorbed_by_an_opaque_piece_percent": 58, "daylight_through_a_10_nm_film_percent": 59, "width_of_hyperbolic_range_eV": 0.0, "absorption_of_a_small_sphere_in_water_um2_per_um3": {"400 to 700 nm": 16, "700 to 1350 nm": 13}, "mean_interband_ε2_from_800_to_2500_nm": 20}, "ground_state": {"method": "r²SCAN+rVV10", "program": "dft", "energy_above_hull_meV_per_atom": 50, "magnetic_order": "none"}, "notes_on_the_results": {"notes": ["The free electrons' plasma energy is 2.67 eV (2.9 along a, 2.3 along b and 2.8 along c). The plasmon is given for light polarised along a, where the crystal conducts best. That polarisation's ε₁ first rises through zero at 1.59 eV, but with an ε₂ of 7.7 that is too damped to count as a plasmon. The lowest zero that is sharp, or has little loss, is the plasmon at 15.36 eV.", "Up to 8 eV, the mean ε₂ of the transitions between bands has local peaks of 8.6 at 3.0 eV and 10 at 5.0 eV. For light polarised along a, the ε₂ of the transitions between bands is already over 1 at 0.3 eV, the lowest energy that is looked at, so no onset is given. A clear window, in which it stays under 1 just above the plasmon, is looked for only where the plasmon lies under 5 eV.", "At 633 nm, depending on the polarisation, it reflects 31% along a, 30% along b and 23% along c, a contrast of 7 points by the unrounded values.", "Between 0.5 and 5 eV, a small sphere of it in water absorbs with its most prominent peak at 1.80 eV, where its cross-section for each volume is 22 μm² per μm³ and ε is −1.0 + 4.9i for the polarisation that absorbs most. By 5 eV that cross-section has risen further, to 38. The sphere's plasmon needs ε₁ near −3.5 and a small ε₂.", "From 1.53 eV to 1.87 eV, ε₁ is negative for one polarisation and positive for another, and that is the widest of several such stretches. But to count as hyperbolic it has to be larger in size than ε₂ in both, and no such range is 0.05 eV wide. Within that stretch it comes nearest at 1.79 eV, where ε is 1.2 + 7.1i along a, 1.7 + 7.7i along b and −1.2 + 5.0i along c."]}, "run_times": {"this_property": ["r²SCAN+rVV10 single point with independent-particle optics (8 atoms, 288 k-points, 144-point k-mesh for the optics, 137 bands, k·p interpolation between the k-points): 83 s on 4 vCPUs (AMD EPYC)."]}}